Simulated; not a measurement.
{"series": "Al in place of the oxide's cation, in a stack of orthorhombic Hf₀.₅Zr₀.₅O₂ between W(001) electrodes, by its depth", "what_changes": "its depth", "about": "These values are gathered from the members' own records, and the series may have further members that aren't given here. A pair of members is compared in the methods that have both. The methods disagree on it if two put it in opposite orders, each by more than any stated margin, and it's otherwise too close to tell if one is within that margin. Signs are counted likewise. A percentage is null where the mean size is within the margin. Agreement between methods doesn't show that they're right.", "quantities": [{"quantity": "the formation energy at the electrode's Fermi level, with atoms from their elements, in eV", "methods_and_checks": ["Plane-wave PAW DFT, with waves that fade out about a cutoff of 510 eV and end at 561, a shifted 2×2×1 k-mesh and 0.2 eV of Gaussian smearing, extrapolated to none. The meta-GGA r²SCAN relaxed all the atoms, and so did the screened hybrid HSE06 for a defect that was put over 3.5 Å into the oxide. The other values, with the meta-GGA LAK's and the GGA PBEsol's, are single points on r²SCAN's structures. Each functional's last run had a search for lower electronic states, and a free spin unless a note says otherwise. A hybrid gives the oxide the widest gap of these, and is the least suited to the metal. Against 10 measured barriers for electrons, in stacks with stoichiometric interfaces, HSE06 was 1.34 eV off on average (42% of their size), mostly too low. That failed our check, as it did no better between like cases than predicting no change. Against 8 measured barriers for electrons, in stacks with oxidised interfaces, HSE06 was 0.80 eV off on average (25% of their size), mostly too low. That failed our check, as it did no better between like cases than predicting no change. A defect's shift of the barrier had the measured sign in 9 of 9 cases in HSE06, as a median over sites, though 7 of those medians were under 0.1 eV. No formation energy or size of a shift was checked. The cell is neutral, so any charge on the defect comes from the electrodes, whose Fermi level sets it. Every value is for this cell's 7.5 × 10¹³ defects per cm², with no correction to a lone defect. Inside the oxide that density favours smaller charges, lowers a positive defect's levels and raises a negative one's. No value has vibrations or temperature. At interface 2 the electrode has drawn O outwards, so that the oxide's outer layers there are rebuilt and have O vacancies of their own."], "members": [{"member": "3.1 Å from the electrode's outer plane at interface 1, in the orthorhombic Hf₀.₅Zr₀.₅O₂, where Hf92 had six O", "note": "The barrier's shift is this form's, and not the defect's in general. In r²SCAN another form is 0.02 eV higher, and at this cell's density shifts it by +0.11 eV instead of −0.02. In PBEsol the oxide's inner atoms hold a little charge at the Fermi level, in the tails of the electrode's states or in states of their own. In LAK the spins of far atoms differ from the clean stack's, which adds noise to that energy.", "HSE06": 2.07, "LAK": 2.08, "r²SCAN": 2.07, "PBEsol": 2.11}, {"member": "8.0 Å from the electrode's outer plane at interface 2, in the orthorhombic Hf₀.₅Zr₀.₅O₂, where Zr182 had seven O", "note": "Its charge state is −1 in HSE06, LAK and r²SCAN.", "HSE06": 1.88, "LAK": 1.75, "r²SCAN": 1.81}], "agreement": {"margin": 0.05, "all methods": {"on_each_member's_sign": {"agree": 2, "disagree": 0}, "on_each_pair's_order": {"agree": 1, "disagree": 0}}, "LAK against HSE06": {"on_each_member's_sign": {"agree": 2, "disagree": 0}, "on_each_pair's_order": {"agree": 1, "disagree": 0}, "mean_difference": -0.06, "mean_absolute_difference_as_percent_of_the_mean_size": 3.5, "mean_absolute_difference_in_changes_between_members_as_percent_of_their_mean_size": 73.7}, "r²SCAN against HSE06": {"on_each_member's_sign": {"agree": 2, "disagree": 0}, "on_each_pair's_order": {"agree": 1, "disagree": 0}, "mean_difference": -0.035, "mean_absolute_difference_as_percent_of_the_mean_size": 1.8, "mean_absolute_difference_in_changes_between_members_as_percent_of_their_mean_size": 36.8}}}]}